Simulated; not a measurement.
{"material": "amorphous Ga₂O₃ on In₂AsP", "family": "amorphous insulators on silicon, germanium and other cubic channels", "design": {"channel": "In2AsP", "host": "Ga", "guest": null, "share": 0.3, "nitrogen": 0}, "what": "band alignment of amorphous Ga₂O₃ and In₂AsP(001), as the mean of 10 stacks", "method": "A stack is periodic, with two abrupt interfaces on In₂AsP(001), and has no native oxide, interlayer, hydrogen or fixed charge. Both of the channel's faces end in In. The insulator has just enough extra anions to take the electrons of the faces' cut bonds. The channel is an unstrained, ordered cell of eight atoms, and not a random alloy. The insulator was melted and quenched between the faces by the learned potential PET-MAD, with every mass set to 25 u, under restraints that keep the channel whole, its back bonds free of anions, the anions apart and the film unpolarised. Then r²SCAN relaxed it for up to about eight steps at one k-point, with the channel's inner planes held, and lined up the two sides by the potentials at their atoms. The insulator's edges are medians over 6 cells of the glass alone, which PET-MAD quenched and r²SCAN relaxed. They are from PBE0 with 1/ε∞ of exact exchange, in one snapshot of PET-MAD's zero-point and 300 K vibrations. The channel's edges are HSE06's at r²SCAN's lattice, with the valence edge raised as spin–orbit coupling raises r²SCAN's. The code is our DFT code, but for the channel's lattice and spin–orbit shift and the glass's ε∞, which are VASP's. The optical permittivity is from r²SCAN in VASP.", "check_against_measurements": {"summary": "This method failed its check, against internal photoemission from one group on 12 channels and photoemission from seven groups on silicon. Between channels, a change in the insulator's conduction edge over the channel's valence edge was 0.68 eV off (root mean square), where 0.5 was allowed and predicting no change gives 0.70. A change of insulator was 0.69 eV off for electrons, against 0.64, and 0.87 for holes, against 0.92. Without silica, both were about twice as far off as predicting no change. Against internal photoemission, the conduction edges of insulators other than silica lay 0.5 eV too low on silicon, on average, and 0.5 eV too high on germanium. Barriers for holes were 0.7 eV too high on average, and Al₂O₃'s and HfO₂'s on silicon 0.9 to 2.3 eV too high. Nine of the alloy channels weren't compared, SiGe among them. The channel's gap, which the barrier for electrons subtracts, is unchecked, as are the density, the permittivity and the bonds.", "properties": {}}, "caveats": ["The potential feels no long-range field, and it sets where the ions near the interface end up, and so the interface's dipole. Melting eight pairs again in r²SCAN moved their mean barriers by up to 0.7 eV, and the standard errors leave that out.", "A stack has a gap if r²SCAN gives it over 0.3 eV at its one k-point. The others are averaged in, and the mean is unsound if they are the majority.", "By our own rule, a cell is partly crystallised if its cations' strongest Bragg peak is over half a perfect crystal's. Glassy ones have 0.15 to 0.4 of it, and some lie between.", "The hybrid's gaps of these glasses can miss those of real films by about 2 eV either way. Silica's is 9.9 eV against a measured 8.9 (Afanas'ev and Stesmans, 2000)."], "percent_of_stacks_with_a_gap": 100.0, "channel_gap_ev": 0.743, "values": {"electron_barrier_ev": 0.741, "hole_barrier_ev": 3.202, "insulator_gap_ev": 4.686, "density_g_cm3": 4.987, "optical_permittivity": 3.396}, "standard_errors_of_sampling": {"electron_barrier_ev": 0.095, "hole_barrier_ev": 0.075, "insulator_gap_ev": 0.081, "density_g_cm3": 0.094, "optical_permittivity": 0.054}, "standard_deviation_between_stacks_ev": 0.228, "with_the_glass_edges_from": {"r2scan": {"electron_barrier_ev": -0.017, "hole_barrier_ev": 1.846}, "hse06": {"electron_barrier_ev": 0.334, "hole_barrier_ev": 2.651}, "dielectric_dependent_pbe0_at_rest": {"electron_barrier_ev": 0.812, "hole_barrier_ev": 3.355}}, "partly_crystallised_but_counted_with_the_rest": {"stacks": "0 of 10", "cells_of_the_glass": "0 of 6"}, "definitions": "The barrier for holes is the channel's valence edge less the insulator's, and that for electrons is the insulator's conduction edge less the channel's. By our own rule, the glass's valence edge passes over one filled level for every 20 anions, which in oxides usually puts it 0.2 to 0.7 eV under the highest, and with nitrogen can put it further. Its conduction edge passes over up to as many empty levels that are spread over fewer than ten atoms.", "run_times": ["r²SCAN and HSE06 on the channel's crystal in our DFT code (8 atoms): 118 s on 16 vCPUs (AMD EPYC).", "melt, quench and vibrations of the glass with PET-MAD, 6 runs (125 atoms): 2,142 to 2,286 s each on 4 vCPUs (AMD EPYC).", "r²SCAN relaxation of the glass in our DFT code, 6 runs (125 atoms): 135 to 645 s each on 16 vCPUs (AMD EPYC, Intel Xeon).", "levels of the glass in our DFT code, once with HSE06 and twice with dielectric-dependent PBE0, 6 runs (125 atoms): 434 to 827 s each on 16 vCPUs (AMD EPYC).", "melt and quench of the insulator on the channel with PET-MAD, 10 runs (275 atoms): 1,124 to 2,717 s each on 16 vCPUs (AMD EPYC, Intel Xeon).", "r²SCAN relaxation of the stack in our DFT code, 10 runs (275 atoms): 237 to 528 s each on 16 vCPUs (AMD EPYC, Intel Xeon)."]}